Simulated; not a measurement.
{"formula": "CaCl2·H2O", "space_group": "Pnma", "property": "relaxed structure and formation energy", "method": {"name": "r²SCAN+rVV10", "program": "dft", "known_error": "On molecular and organic crystals with hydrogen in our tests, none with a Hubbard U, it put 14 formation energies 0.1 eV per atom below their measured enthalpies, and made volumes 5% too small, on average. Its competing phases and elements may have used any of our builds. Put on one zero, their energies agreed within 0.13 meV per atom in nine of ten, but about one magnetic run in fifty ended in another state."}, "notes": ["A learned potential took the relaxation's first steps, and DFT finished it. No distortion of lower symmetry was looked for, except any that an order of spins or orbitals brings, so the crystal may be unstable against one.", "The hull is built from a list of measured and predicted phases of these elements, in the same method. Most of those were relaxed by a learned potential and then loosely by DFT, which in a few left the potential's cell as it was.", "The formation energy leaves out zero-point energy, which matters with so much hydrogen.", "A label such as H1 counts that element's sites, in the structure's order.", "The formation energy is relative to fcc Ca, O₂ molecules, H₂ molecules and Cl₂ molecules.", "Our list of phases has no other structure of this formula, so none was compared.", "The gap in r²SCAN+rVV10 is typically 20 to 30% too narrow, by our tests."], "values": {"formation_energy_eV_per_atom": -1.964, "energy_above_hull_meV_per_atom": 0, "cohesive_energy_eV_per_atom": 4.02, "band_gap_eV": 5.78, "gap_is_direct": true, "least_direct_gap_eV": 5.78, "density_g_per_cm3": 2.39, "volume_Å3_per_atom": 14.92, "magnetic_order": "none", "dimensions_of_bonding": 1, "is_polar": false, "nearest_neighbours_Å": {"O–H": 0.97, "H–Cl": 2.41, "Ca–O": 2.48}, "neighbours": {"Ca": "2 O at 2.48 Å (100° apart) and 7 Cl (5 at 2.81 to 2.97 and 2 at 3.34 to 3.46 Å)", "O": "2 H at 0.97 Å (104° apart) and 2 Ca at 2.48 Å (Ca–O–Ca 100°)", "H1": "1 O at 0.97 Å, facing 1 Cl at 2.41 Å (O–H···Cl 132°)", "H2": "1 O at 0.97 Å, facing 2 Cl at 2.48 Å (O–H···Cl 126°)", "Cl1": "3 H (1 at 2.41 and 2 at 2.48 Å) (bonded to other atoms) and 3 Ca (2 at 2.81 and 1 at 3.34 Å, the nearest two 85° apart)", "Cl2": "2 H at 2.64 Å (bonded to other atoms) and 4 Ca (2 at 2.81, 1 at 2.97 and 1 at 3.46 Å)"}, "shortest_distances_of_other_pairs_Å": {"Ca–Ca": 3.79}, "lowest_mixture_of_other_formulas": [{"formula": "CaCl2·2H2O", "space_group": "C2/c", "share_of_atoms": 0.75, "formation_energy_eV_per_atom": -1.683, "structure_is_by_analogy": true}, {"formula": "CaCl2", "space_group": "Pbca", "share_of_atoms": 0.25, "formation_energy_eV_per_atom": -2.808, "structure_is_by_analogy": true}], "energy_above_that_mixture_meV_per_atom": 0}, "measured": ["Measured on CaCl2(H2O)1 (phase not stated): density 2.24 g/cm³ (298 K).", "Measured on CaCl2(H2O)1 (phase not stated): formation enthalpy -265.1 kcal/mol (single crystal, 298 K)."], "structure": {"cell": {"a": 10.719, "b": 3.79, "c": 8.812}, "sites": [["Ca", "4c", 0.1754, 0.25, 0.1082], ["O", "4c", 0.1756, 0.25, 0.6048], ["H", "4c", 0.1117, 0.25, 0.6836], ["H", "4c", 0.1291, 0.25, 0.5101], ["Cl", "4c", 0.3869, 0.25, 0.8304], ["Cl", "4c", 0.3986, 0.25, 0.3913]], "relaxed_in": "r²SCAN+rVV10", "before_relaxation": {"source": "a guess, made by putting other elements into another crystal's structure, and relaxing or resizing it with learned potentials", "space_group": "Pnma", "cell": {"a": 10.955, "b": 3.769, "c": 9.039}, "sites": [["Ca", "4c", 0.1678, 0.25, 0.105], ["O", "4c", 0.1797, 0.25, 0.599], ["H", "4c", 0.1147, 0.25, 0.6724], ["H", "4c", 0.1377, 0.25, 0.5042], ["Cl", "4c", 0.3898, 0.25, 0.8232], ["Cl", "4c", 0.3995, 0.25, 0.3928]]}}, "notes_on_the_results": {"notes": ["Through its 2 O and 7 Cl, Ca shares faces with 2 Ca, edges with 6 Ca, and corners with 2 Ca.", "The strongest bonds, judged by their lengths, form chains, and the shortest contact between those is H–Cl at 2.41 Å. Between atoms other than H it is O–Cl at 3.14 Å.", "The CaCl₂·2H₂O in the mixture lies 18 meV per atom below a measured form, which is in space group Pbcn (COD 1001835).", "The CaCl₂ in the mixture lies 10 meV per atom below a measured form, which is in space group Pnnm (COD 1011280).", "No moments survive from a start with parallel spins.", "The band gap is direct, at Γ."]}, "run_times": {"relaxation_and_ground_state": ["The learned potential PET-MAD, first guess at the structure, which DFT may not use (24 atoms): 13 s on 4 vCPUs (Intel Xeon).", "r²SCAN+rVV10 single point (24 atoms, 36 k-points, spin-polarised): 13 s on 16 vCPUs (Intel Xeon).", "r²SCAN+rVV10 relaxation, 2 runs (24 atoms): 9 s (120 k-points, 2 steps) and 12 s (36 k-points, 10 steps) on 16 vCPUs (Intel Xeon).", "r²SCAN+rVV10 single point with band energies (24 atoms, 36 k-points, bands at 66 k-points): 12 s on 16 vCPUs (Intel Xeon).", "r²SCAN+rVV10 single point with band energies (24 atoms, 36 k-points, bands at 4 k-points): 19 s on 4 vCPUs (Intel Xeon).", "Together these used 14 vCPU-minutes."]}}